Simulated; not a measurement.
{"formula": "HfCrAl", "space_group": "Imma", "property": "altermagnetism and spin splitting", "method": {"name": "r²SCAN", "program": "dft", "known_error": "Its classing of a given order agreed with a second analysis for all 137 antiferromagnets in our tests, so it is as sure as the calculated order and structure."}, "notes": ["The values leave out spin–orbit coupling.", "The remaining notes are on the crystal's structure and ground state.", "r²SCAN puts the magnetic metals Cr, Fe and Co too low in energy beside many of their compounds, so one that has been made can seem unstable, most of all where that element is among its competing phases.", "r²SCAN can give a metal moments that are too large, or that the real one lacks, and can choose the wrong order.", "r²SCAN's large moments on Cr made several metals' volumes over 5% too large in our tests."], "caution": "The crystal's structure or ground state is in some doubt; see the notes after the results.", "structure": {"cell": {"a": 5.187, "b": 5.304, "c": 7.4}, "sites": [["Hf", "4e", 0, 0.25, 0.6215], ["Cr", "4c", 0.25, 0.25, 0.25], ["Al", "4a", 0, 0, 0]], "relaxed_in": "r²SCAN", "starting_structure": "a calculated one from the Alexandria database"}, "values": {"is_altermagnet": false, "largest_spin_moment_within_a_sphere_μB": 2.81, "best_other_order_less_best_altermagnet_meV_per_magnetic_atom": -90}, "ground_state": {"method": "r²SCAN", "program": "dft", "energy_above_hull_meV_per_atom": 47, "magnetic_order": "antiferromagnetic"}, "notes_on_the_results": {"notes": ["In the calculated order, spins are opposed in all of the Cr–Cr pairs at 2.59 Å. The real crystal's pattern can be another.", "It isn't an altermagnet, since a translation takes one spin's atoms to the other's, which makes the two spins' bands the same at every k-point. Of the orders that were searched, the best altermagnet lies 90 meV per Cr higher. That compares the best order of each sort on the structure and k-points of the search's rougher runs, and so leaves out what each gains by relaxing.", "The remaining notes are on the crystal's structure and ground state.", "In its magnetic order, a distortion strains the crystal by up to 0.6% and shifts atoms by up to 0.01 Å, which is averaged out in the structure that is given."]}}